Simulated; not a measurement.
{"formula": "K2CuPdF6", "space_group": "I4/mmm", "property": "band gap", "method": {"name": "HSE06, without phonons or spin–orbit coupling", "program": "dft", "known_error": "In our tests on 44 magnetic insulators of 3d metals, HSE06 missed the measured gap, mostly an edge of absorption, by 0.7 eV on average, and was usually too wide."}, "notes": ["Whether the gap is direct is judged in the zone of the magnetic cell, which is twice as large as the crystal's primitive cell and folds its bands.", "Excitations within a partly filled d shell can absorb light far below this gap.", "The remaining notes are on the crystal's structure and ground state.", "r²SCAN can choose the wrong magnetic order, or give one to a crystal that really has none."], "caution": "The crystal's structure or ground state is in some doubt; see the notes after the results.", "values": {"band_gap_eV": 3.27, "gap_type": "indirect", "least_direct_gap_eV": 3.54}, "structure": {"cell": {"a": 5.753, "c": 8.621}, "sites": [["K", "4d", 0, 0.5, 0.25], ["Cu", "2a", 0, 0, 0], ["Pd", "2b", 0, 0, 0.5], ["F", "4e", 0, 0, 0.2532], ["F", "8h", 0.2356, 0.2356, 0]], "relaxed_in": "r²SCAN", "starting_structure": "a calculated one, made by putting other elements into a structure from the Materials Project or the Crystallography Open Database and relaxing it with the learned potential PET-OMat"}, "ground_state": {"method": "r²SCAN", "program": "dft", "energy_above_hull_meV_per_atom": 7, "band_gap_eV": 0.91, "magnetic_order": "antiferromagnetic"}, "notes_on_the_results": {"notes": ["The remaining notes are on the crystal's structure and ground state.", "Against the structure on which the magnetic orders were first compared, the lowest one's relaxation strains the crystal by up to 3.1% and shifts atoms by up to 0.08 Å.", "The starting and relaxed structures are both distorted forms of one more symmetric crystal, but about different axes of it. The given structure, and any values by direction, are those of one domain of that distortion. A mixture of domains, or warmth, could average the distortion out."]}, "run_times": {"this_property": ["HSE06 single point with band energies (20 atoms, 32 k-points, bands at 3 k-points, spin-polarised): 68 s on 16 vCPUs (Intel Xeon)."]}}